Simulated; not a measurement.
{"formula": "Cr2O3", "space_group": "R-3c", "property": "relaxed structure and ground state", "method": {"name": "LAK", "program": "VASP 6.6.1", "in_general": "The crystal is relaxed with density functional theory in VASP, a plane-wave PAW code, using LAK, a meta-GGA functional, with spin. DFT starts from a learned potential's guess (PET-MAD or PET-OMat) where that lies near the starting structure, and from the starting structure too where the guess goes far. A few collinear magnetic orders are tried wherever a moment survives, and the relaxation keeps the starting symmetry unless such an order lowers it. All this is at 0 K, for perfectly ordered crystals, without zero-point energy, spin–orbit coupling, a Hubbard U or long-range dispersion forces. VASP gives the energies, forces and stresses, and our own optimiser moves the atoms and the cell, with the stress corrected for the finite cutoff."}, "values": {"volume_Å3_per_atom": 9.95, "density_g_per_cm3": 5.07, "formation_energy_eV_per_atom": -2.531, "band_gap_eV": 2.95, "least_direct_gap_eV": 3.01, "magnetic_order": "antiferromagnetic", "net_spin_moment_μB_per_formula_unit": 0.0, "largest_atomic_spin_moment_μB": 2.41}, "structure": {"cell": {"a": 5.009, "c": 13.737}, "sites": [["Cr", "12c", 0, 0, 0.1522], ["O", "18e", 0.3055, 0, 0.25]], "relaxed_in": "LAK", "starting_structure": "a measured one from the Crystallography Open Database", "before_relaxation": {"space_group": "R-3c", "cell": {"a": 4.957, "c": 13.592}, "sites": [["Cr", "12c", 0, 0, 0.1525], ["O", "18e", 0.3057, 0, 0.25]]}}, "measured": ["Measured at an unlisted temperature: a = 4.957 Å and c = 13.592 Å (Sawada, Materials Research Bulletin, 1994; COD 9015000). The relaxed volume is 3.2% larger. In the measured cell, the relaxed fractional coordinates put every atom within 0.01 Å of its measured place."], "notes_on_the_results": {"notes": ["Relaxed Cr₂O₃: space group R-3c, 10 atoms in the primitive cell, 9.95 Å³ per atom, 5.07 g/cm³", "Neighbours: Cr has 6 O (3 at 1.98 and 3 at 2.04 Å) [CrO₆ octahedron, angles 81 to 99°]. O has 4 Cr (2 at 1.98 and 2 at 2.04 Å). The shortest Cr–Cr distance is 2.69 Å.", "Formation energy: −2.531 eV per atom, from antiferromagnetic bcc Cr (space group Im-3m) and O₂ molecules.", "Magnetism: antiferromagnetic, with no net moment. Spins are opposed in all of the Cr–Cr pairs at 2.69 Å and in all at 2.92 Å. The spins form alternating (012) layers, 1.4 to 2.2 Å apart. The moments within atomic spheres, whose radii are about 0.4 of each atom's shortest bond and so grow with it, are Cr ±2.41 μB.", "This is the lowest state found from 12 collinear starts. On the structure relaxed from parallel spins, rougher runs with fewer k-points give the states these energies in meV per Cr, by the share of Cr–Cr pairs that are opposed: this order (all at 2.72 Å, all at 2.95 Å and none at 3.70 Å), −32; all at 2.72 Å, 2/3 at 2.95 Å and 1/3 at 3.70 Å, −19.2; all at 2.72 Å, half at 2.95 Å and half at 3.70 Å, −12.5; none at 2.72 Å, all at 2.95 Å and all at 3.70 Å, −9.9; parallel, 0. With each relaxed and with the full k-points, this state lies 40 meV per Cr below parallel spins. The list leaves out further states, from −8.5 up.", "Band gap (LAK): 2.95 eV, indirect, from a point near k = (0.21, 0.16, 0.04) to a point near k = (0, 0.4, 0.72). The least direct gap is 3.01 eV, at the zone-boundary point k = (0, 0.5, 1). Here k is in the reciprocal axes of the conventional cell."]}, "run_times": {"this_calculation": ["VASP, LAK single point, 16 runs: from 82 s (10 atoms, 50 k-points, spin-polarised, light settings) to 10 min (20 atoms, 32 k-points, spin-polarised, light settings) on 4 vCPUs (AMD EPYC), summing to 67 min.", "The learned potential PET-OMat, finite-difference Hessian to precondition DFT's relaxation, 3 runs (10 atoms): 7 to 10 s each on 4 vCPUs (AMD EPYC), summing to 25 s.", "VASP, LAK relaxation (10 atoms, 4×4×4 k-mesh, spin-polarised, 3 steps): 4.7 min on 4 vCPUs (AMD EPYC).", "VASP, LAK relaxation, 2 runs (10 atoms, spin-polarised): 2.9 min (4×4×4 k-mesh, 4 steps) and 3.5 min (6×6×6 k-mesh, 3 steps) on 16 vCPUs (Intel Xeon).", "VASP, LAK single point with band energies (10 atoms, 6×6×6 k-mesh, bands at 122 k-points, spin-polarised): 6.1 min on 16 vCPUs (AMD EPYC).", "Together these used 8.1 vCPU-hours."]}}